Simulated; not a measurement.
{"property": "core-level binding energies and their shifts (XPS)", "surface": "bare Ir(111)", "species": "HBr (hydrogen bromide), after a reaction on the surface. It is split into Br (bonded to the surface's Ir) and H (bonded to the surface's Ir). Within the adsorbate 1 Br–H bond opened.", "structure_from": "r²SCAN+rVV10 in our DFT code relaxed it, after a search with a learned potential. That search was for the whole adsorbate and met this product on the way, so other products may lie lower, and the barrier to it wasn't calculated. In that functional it lies at -2.02 eV from the clean slab and the free adsorbate.", "series": ["Core levels of the products of the adsorption of the hydrides of Ge, As, Se and Br on bare Ir(111), changing the element", "Core levels of the products of the adsorption of the hydrogen halides on bare Ir(111), changing the halogen", "Core levels of the products of the adsorption of HBr on the close-packed faces of bare metals, changing the metal"], "slab": "The slab was cut from the bulk crystal, with 4 atomic layers. The lowest 2 are held at the bulk's places. Here its cell has 64 Ir, Br and H in all, on 1.02 nm², which makes 0.98 of the added species per nm².", "definition": "A binding energy is the energy that takes one electron out of that atom's core shell, with the other electrons relaxed and the nuclei held, as in the main line of an X-ray photoelectron spectrum (XPS). It counts from the Fermi level. For a shift from a gas, the clean face's work function is added. A shift is this line less the other, so that a positive one is a higher binding energy. Its initial-state part is the change in the depth of the shell's Kohn–Sham level without a hole, and its final-state part is the rest, which is negative where the hole is better screened. Satellites, multiplets and vibrations are left out.", "method": "Plane-wave PAW DFT in VASP 6.6.1, in r²SCAN, RPBE and PBEsol, all on that one structure, with a cutoff of 450 eV, real-space projectors, Gaussian smearing of 0.15 eV, a shifted 3×3 mesh, and the Coulomb kernel cut off across the vacuum. The PAW files are Ir, Br_GW and H. Each energy is the difference of two self-consistent total energies, with and without the hole (ΔSCF). The hole is spherical and has no spin, and the rest of the core is frozen. The runs have no spin. The electron goes to the Fermi level. Our own classical correction, for a charge and its mirror image with the calculated dipole, takes out the repulsion of the hole's periodic images. Charges are Bader's, from critic2, and count the hole's own. They're only a rough guide to a shift, since a hole makes its atom's basin swell, and the border between two atoms of one element moves easily. So a species' gain of Bader electrons overstates what the hole draws from the slab, most of all where its atom is bonded to the surface. A bond here is a distance within about 0.4 Å of the sum of two covalent radii.", "scale": "The calculation gives only differences, so each functional is made to match one measured line of each element, which no shift depends on: Br 3d5/2 at 77.36 eV in HBr gas (as given by Beach, 1985); Ir 4f7/2 at 60.8 eV from the Fermi level in iridium (as given by the X-Ray Data Booklet).", "known_errors": "Our lab check was on faces of metals, clean and with atoms or small molecules. r²SCAN missed 19 measured shifts of the substrate's own top atoms by 0.07 eV on average, or 20% of their mean size (RPBE by 0.06 eV and PBEsol by 0.06 eV), and by 0.1 at most, and had the right sign in 15 of the 15 of 0.2 eV or more. It missed 34 binding energies by 0.20 eV on average, or 0.05% (RPBE by 0.26 eV and PBEsol by 0.27 eV), and by 0.7 at most. In a change of those from one species or surface to another it missed by 0.29 eV, or 23% of the changes' mean size. That met our own marks. On the molecules by which we chose the PAW files, r²SCAN's shifts differed on average from those of all-electron PySCF, whose whole core relaxes, by 0.08 eV for Br (3%; 4 molecules; 0.01 eV in the final-state part alone). No all-electron calculation has tested the frozen core of Ir. In tests on Al, Cu or Ru, a line moved by 0.02 eV on average and 0.07 at most with the holes twice as far apart, at the same coverage (6 holes, in PBEsol); by 0.01 eV on average and 0.02 at most with a finer k-mesh (6 holes, in PBEsol); by 0.04 eV on average and 0.14 at most with a cutoff of 600 eV and exact projectors (6 holes, in r²SCAN). At the top of a tall species the holes' distance moved one by 0.11 eV. No thicker slab of a metal was tested. No shift of a surface species from a free molecule was checked against measurements, and such a one also has the error of the face's vacuum level. The lines are for this coverage, and include the field of the species in the other cells. In three PBEsol tests outside metals, a quarter of the coverage moved a line by 0.14 to 0.37 eV, or 14 to 27% of the species' change to the vacuum level. A line also depends on its structure: bonds 0.02 Å shorter moved one molecule's Hf 4f by 0.22 eV.", "substrate": {"about": "Its own lines are of a hole in a supercell of 64 atoms of the bulk crystal, at the slab's calculated lattice. The scales' crystals have lattices of their own, so even a pure metal's line can differ a little from the one that sets its scale.", "binding_energy_eV": {"Ir 4f7/2": {"r²SCAN": 60.81, "RPBE": 60.81, "PBEsol": 60.81}}, "clean_face's_work_function_eV": {"r²SCAN": 5.56, "RPBE": 5.35, "PBEsol": 5.64}, "work_function_with_the_species_in_r²SCAN_eV": 5.25}, "lines": [{"line": "Br 3d5/2", "atom": "Br1", "which_is": "Br, bonded to 3 Ir of the surface", "atoms_like_it_with_itself": 1, "bond_lengths_ang": {"surface Ir": [2.57, 2.6, 2.6]}, "height_over_the_clean_face's_outermost_heavy_atom_ang": 2.0, "binding_energy_eV": {"r²SCAN": 69.24, "RPBE": 69.36, "PBEsol": 69.37}, "shifts": [{"from": "free HBr's Br bonded to H", "eV": {"r²SCAN": -2.55, "RPBE": -2.64, "PBEsol": -2.35}, "initial-state_part_in_r²SCAN_eV": 1.78, "final-state_part_in_r²SCAN_eV": -4.33}], "in_r²SCAN": {"bader_charge_without_and_with_the_hole_e": [-0.2, 0.1], "species'_gain_of_bader_electrons_with_the_hole": 0.7, "correction_for_the_hole's_images_already_included_eV": -0.01}}, {"line": "Ir 4f7/2", "atom": "Ir2", "which_is": "surface Ir bonded to 9 Ir, and to Br of the species", "atoms_like_it_with_itself": 3, "bond_lengths_ang": {"Ir": "2.64 to 2.81", "species Br": [2.6]}, "height_over_the_clean_face's_outermost_heavy_atom_ang": 0.0, "binding_energy_eV": {"r²SCAN": 60.44, "RPBE": 60.45, "PBEsol": 60.46}, "shifts": [{"from": "the substrate's own line", "eV": {"r²SCAN": -0.37, "RPBE": -0.36, "PBEsol": -0.34}, "initial-state_part_in_r²SCAN_eV": -0.37, "final-state_part_in_r²SCAN_eV": 0.0}], "in_r²SCAN": {"bader_charge_without_and_with_the_hole_e": [0.01, -0.14], "correction_for_the_hole's_images_already_included_eV": 0.0}}, {"line": "Ir 4f7/2", "atom": "Ir3", "which_is": "surface Ir bonded to H and 9 Ir", "atoms_like_it_with_itself": 1, "bond_lengths_ang": {"H": [1.59], "Ir": "2.69 to 2.75"}, "height_over_the_clean_face's_outermost_heavy_atom_ang": 0.1, "binding_energy_eV": {"r²SCAN": 60.53, "RPBE": 60.53, "PBEsol": 60.51}, "shifts": [{"from": "the substrate's own line", "eV": {"r²SCAN": -0.28, "RPBE": -0.28, "PBEsol": -0.3}, "initial-state_part_in_r²SCAN_eV": -0.45, "final-state_part_in_r²SCAN_eV": 0.17}], "in_r²SCAN": {"bader_charge_without_and_with_the_hole_e": [-0.03, -0.22], "correction_for_the_hole's_images_already_included_eV": 0.0}}], "agreement_of_the_functionals": {"shifts_whose_sign_they_agree_on": 3, "shifts_whose_sign_they_disagree_on": 0, "their_mean_span": "0.11 eV, or 10% of the shifts' mean size"}, "clean_face's_top_atoms'_binding_energies_in_r²SCAN_eV": ["Ir bonded to 9 Ir, 0.0 Å deep: 60.34", "Ir bonded to 12 Ir, 2.2 Å deep: 60.96"], "structure": {"about": "In Å, with z along the outward normal. The atoms with lines are numbered, and the rest of the species and the slab's nearest atoms follow.", "cell_ang": [[10.844, 0.0, 0.0], [-5.422, 9.391, 0.0], [0.0, 0.0, 19.0]], "atoms": ["Br1 0.00 0.00 0.00", "Ir2 -0.02 -1.63 -2.02", "Ir3 -2.77 -1.60 -1.98", "H -2.81 -1.60 -0.39", "Ir 1.38 0.80 -2.03", "Ir -1.43 0.80 -2.02", "Ir -0.03 -3.12 -4.20", "Ir 1.34 -3.94 -2.05", "Ir -5.46 -1.58 -2.05", "Ir -4.10 -3.93 -2.05", "Ir -1.38 -3.95 -2.05", "Ir 1.32 -0.79 -4.22", "Ir -1.39 -0.80 -4.20", "Ir -4.09 -0.80 -4.22", "Ir -2.74 -3.14 -4.22", "Ir -4.11 0.78 -2.05", "Ir 2.72 -1.60 -2.06"]}, "run_times": ["the ground state of a slab in VASP, in PBEsol and then RPBE and then r²SCAN (66 atoms): 2,643 s on 16 vCPUs (AMD EPYC).", "a core hole of a slab in VASP, in PBEsol and then RPBE and then r²SCAN, 3 runs (66 atoms): 1,384 to 1,578 s each on 16 vCPUs (AMD EPYC, Intel Xeon)."]}